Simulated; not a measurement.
{"material": "amorphous Si₃₉Se₅₀Te₁₁", "family": "selector and phase-change alloys", "design": {"base": "Se", "second": "Si", "second_percent": 39, "third": "Te", "third_percent": 11, "fourth": null, "fourth_percent": 0}, "nominal_atomic_percent": {"Se": 50.0, "Si": 39.0, "Te": 11.0}, "method": "One cell of this glass, which learned potentials quenched from the melt and DFT then relaxed. One cell's values scatter about the glass's. The melts were cooled under a load, which was chosen to bring six trial glasses near their measured densities. So fast a quench leaves more disorder than a real glass has, and the composition may really crystallise or unmix. VASP then calculated the cells in r²SCAN+rVV10 at one k-point, without spin. A cell counts as relaxed if no force is over 0.15 eV/Å. A learned potential proposes how the ions follow a strain or a field, and directions in which it slides are pinned. That can leave one cell's modulus a fifth too high. The moduli are Voigt's averages, an upper bound. Neighbours are counted within 0.4 Å of the sum of their covalent radii but not across four-membered rings, and their means are over the atoms. The mean bond length averages each kind of bond's median. The formation energy is from the elements' crystals and molecules, whose runs had their own cutoff and k-meshes, with no correction. The electrons' responses are plain r²SCAN's. The spectrum is of independent electrons on a finer mesh, with the empty bands raised by HSE06's shift. Tauc's line is fitted where α is 100,000 to 400,000 per cm. The index is at 1550 nm, from that spectrum alone. The index leaves out the defects' absorption, below the Tauc gap or under 0.25 eV in r²SCAN. A nearly gapless cell's index can be a fifth from the others'.", "check_against_measurements": {"summary": "Against measurements on chalcogenide films and glasses, this method's mean error, and its root-mean-square error in a change, were: density 3% low and 4% (32 cases, and 1 with no value); Young's modulus 14% low and 20% (32 cases); index 7% high and 11% (18 cases); dielectric constant κ 4% high and 24% (8 cases, and 2 with no value); Tauc gap 22% low and 29% (27 cases). Over amorphous materials of all sorts, they were 1% high and 2% for 50 bond lengths, and 1% high and 13% for 53 coordination numbers. Between like materials the Tauc gap did no better than predicting no change. There were too few cases to judge dielectric constant κ. No formation energy or thermal conductivity was compared.", "properties": {"density": {"bar": "met", "least_change_taken_as_resolved": "10%"}, "Young's modulus": {"bar": "missed, with an error in a change of 20%, against a bar of 13% and 44% for predicting no change", "least_change_taken_as_resolved": "22%"}, "refractive index": {"bar": "missed, with an error in a change of 11%, against a bar of 3.5% and 22% for predicting no change", "least_change_taken_as_resolved": "13%"}, "mean bond length": {"bar": "missed, with an error in a change of 2.7% among films, against a bar of 2% and 22% for predicting no change", "least_change_taken_as_resolved": "4%"}, "mean coordination number": {"bar": "missed, with an error in a change of 13% (15% among films), against a bar of 10% and 69% for predicting no change", "least_change_taken_as_resolved": "17%"}}, "failed": {"Tauc gap, between like materials": "an error in a change of 29%, against a bar of 9% and 24% for predicting no change"}}, "atoms_in_the_cell": {"Se": 50, "Si": 39, "Te": 11}, "density_g_per_cm3": 3.461, "youngs_modulus_gpa": 20.148, "mean_coordination": 2.78, "mean_bond_length_angstrom": 2.34, "formation_energy_ev_per_atom": -0.274, "static_dielectric_constant": 7.573, "refractive_index": 2.377, "tauc_gap_ev": 1.92, "bulk_modulus_gpa": 13.874, "shear_modulus_gpa": 8.008, "electronic_dielectric_constant": 5.516, "hse06_gap_between_levels_at_gamma_ev": 1.205, "failures": [], "structure_from_the_learned_potential": {"cubic_cell_side_angstrom": 14.603, "positions_angstrom": {"Se": [[6.794, 14.293, 4.346], [6.543, 8.0, 3.857], [10.451, 4.978, 7.615], [1.795, 9.606, 8.852], [6.922, 1.256, 10.506], [3.219, 0.488, 5.591], [3.231, 2.309, 11.268], [6.526, 4.523, 9.3], [11.636, 10.185, 7.7], [1.999, 8.469, 12.967], [3.037, 4.369, 14.527], [12.197, 8.185, 13.915], [13.757, 6.962, 6.821], [2.595, 5.739, 10.784], [8.782, 1.742, 13.489], [5.804, 5.189, 12.746], [0.611, 11.759, 11.898], [9.616, 13.721, 10.753], [0.915, 1.13, 14.183], [0.578, 12.438, 6.434], [4.143, 12.972, 12.734], [9.788, 0.037, 2.201], [5.368, 8.102, 9.981], [13.273, 14.309, 9.241], [12.953, 4.066, 5.057], [12.857, 7.696, 10.303], [6.297, 2.141, 6.833], [1.136, 11.511, 0.412], [10.845, 2.511, 10.602], [0.598, 13.882, 3.088], [7.838, 4.659, 4.904], [2.546, 13.711, 9.239], [2.091, 9.126, 5.265], [8.055, 10.648, 9.33], [9.349, 7.587, 11.273], [0.942, 8.127, 1.941], [3.72, 12.283, 3.18], [14.276, 4.675, 13.208], [6.406, 13.83, 0.7], [5.131, 9.78, 6.941], [5.843, 13.11, 8.157], [10.535, 7.235, 4.873], [3.478, 1.332, 1.927], [8.058, 7.682, 7.468], [11.42, 10.759, 11.405], [10.6, 4.797, 13.126], [11.945, 5.969, 1.916], [4.769, 6.111, 6.72], [8.18, 10.907, 5.6], [2.88, 3.329, 7.723]], "Si": [[0.827, 10.167, 6.851], [0.202, 10.989, 9.789], [5.091, 3.855, 7.629], [2.05, 3.752, 9.798], [5.147, 11.015, 11.929], [3.648, 4.495, 12.384], [1.409, 0.841, 11.998], [6.908, 9.064, 5.804], [7.889, 8.267, 12.898], [7.547, 0.424, 2.262], [11.383, 8.527, 11.834], [0.448, 12.976, 8.649], [12.357, 3.504, 13.804], [5.268, 1.273, 4.966], [2.082, 9.424, 0.455], [9.134, 6.045, 6.152], [2.245, 13.314, 11.477], [6.881, 11.243, 7.503], [6.402, 12.018, 10.196], [5.785, 7.431, 12.196], [13.315, 9.229, 6.461], [11.955, 5.828, 6.041], [14.032, 1.284, 10.773], [7.419, 13.743, 11.418], [1.537, 11.834, 2.625], [9.091, 1.268, 11.276], [12.487, 3.745, 1.619], [4.234, 9.042, 12.967], [12.703, 9.908, 9.723], [9.973, 13.364, 0.17], [2.797, 14.353, 3.472], [6.209, 6.632, 8.526], [0.955, 3.409, 14.558], [10.841, 6.498, 0.009], [0.73, 9.782, 3.535], [4.975, 2.61, 3.09], [5.988, 5.928, 4.661], [12.239, 1.627, 12.325], [8.028, 14.156, 13.703]], "Te": [[14.249, 3.428, 9.399], [12.872, 9.919, 4.082], [0.314, 3.489, 2.335], [10.319, 11.059, 0.73], [4.028, 4.965, 3.456], [8.498, 7.334, 0.561], [7.445, 10.787, 13.2], [4.58, 9.547, 0.797], [12.145, 14.037, 13.602], [7.11, 2.885, 1.86], [11.303, 2.598, 3.596]]}}, "structure_relaxed_by_dft": {"cubic_cell_side_angstrom": 14.571, "positions_angstrom": {"Se": [[6.764, 14.044, 4.261], [6.321, 7.635, 4.069], [10.455, 5.069, 7.685], [1.778, 9.586, 8.722], [6.966, 1.317, 10.536], [3.259, 0.289, 5.586], [3.32, 2.36, 11.112], [6.269, 4.539, 9.026], [11.632, 10.192, 7.709], [2.059, 8.379, 12.924], [3.056, 4.46, 14.417], [12.229, 8.097, 13.896], [13.714, 6.988, 6.763], [2.547, 5.727, 10.639], [8.867, 1.77, 13.509], [5.809, 5.174, 12.564], [0.848, 11.612, 11.843], [9.647, 13.713, 10.711], [1.096, 1.185, 14.124], [0.447, 12.496, 6.427], [4.216, 13.015, 12.689], [9.825, 14.561, 2.188], [5.265, 8.172, 9.998], [13.261, 14.251, 9.374], [12.906, 4.136, 5.034], [12.897, 7.719, 10.293], [6.243, 1.742, 7.037], [1.06, 11.446, 0.336], [10.905, 2.506, 10.569], [0.582, 13.837, 3.049], [7.72, 4.585, 5.207], [2.59, 13.718, 9.165], [2.07, 9.223, 5.169], [8.091, 10.649, 9.321], [9.384, 7.585, 11.252], [0.947, 8.075, 1.91], [3.687, 12.185, 3.052], [14.226, 4.697, 13.162], [6.43, 13.829, 0.65], [5.107, 9.974, 6.943], [5.988, 13.169, 8.185], [10.357, 7.243, 4.921], [3.548, 1.282, 1.964], [7.845, 7.686, 7.552], [11.458, 10.762, 11.439], [10.542, 4.785, 13.128], [11.891, 5.969, 1.966], [4.238, 6.784, 6.87], [8.168, 10.773, 5.559], [2.849, 3.368, 7.451]], "Si": [[0.784, 10.209, 6.752], [0.265, 10.97, 9.747], [5.156, 3.757, 7.134], [2.159, 3.739, 9.542], [5.161, 11.014, 11.877], [3.622, 4.528, 12.242], [1.518, 0.898, 11.925], [6.746, 8.98, 5.733], [7.903, 8.245, 12.87], [7.571, 0.369, 2.285], [11.409, 8.52, 11.832], [0.466, 12.982, 8.652], [12.321, 3.525, 13.804], [5.343, 1.092, 5.057], [2.077, 9.377, 0.419], [8.972, 6.074, 6.299], [2.339, 13.311, 11.41], [6.925, 11.252, 7.448], [6.47, 12.015, 10.173], [5.797, 7.44, 12.117], [13.264, 9.228, 6.412], [11.84, 5.892, 6.036], [14.068, 1.357, 10.77], [7.46, 13.758, 11.405], [1.49, 11.798, 2.534], [9.138, 1.295, 11.279], [12.462, 3.759, 1.635], [4.274, 9.046, 12.949], [12.716, 9.934, 9.724], [10.007, 13.317, 0.147], [2.805, 14.256, 3.446], [5.862, 6.672, 8.419], [0.995, 3.459, 14.485], [10.8, 6.487, 0.046], [0.666, 9.772, 3.446], [4.992, 2.527, 3.249], [5.519, 5.4, 5.442], [12.259, 1.65, 12.338], [8.075, 14.155, 13.669]], "Te": [[14.279, 3.381, 9.27], [12.777, 9.904, 4.036], [0.339, 3.541, 2.31], [10.349, 10.987, 0.611], [3.921, 4.781, 3.608], [8.473, 7.337, 0.6], [7.464, 10.762, 13.199], [4.573, 9.542, 0.807], [12.184, 13.992, 13.539], [7.153, 2.839, 2.041], [11.322, 2.593, 3.618]]}}, "run_times": ["melt and quench on a learned NEP in LAMMPS, and an anneal on PET-MAD-S 1.6, 6 runs (100 atoms): 926 to 1,283 s each on 4 vCPUs (AMD EPYC).", "r²SCAN+rVV10 relaxation in VASP, 6 runs (100 atoms): 409 to 8,945 s each on 16 vCPUs (AMD EPYC, Intel Xeon).", "r²SCAN response to a field in VASP, 4 runs (100 atoms): 1,078 to 2,800 s each on 16 vCPUs (AMD EPYC, Intel Xeon).", "r²SCAN+rVV10 force constants in VASP, 4 runs (100 atoms): 448 to 676 s each on 16 vCPUs (AMD EPYC, Intel Xeon).", "r²SCAN+rVV10 elastic constants in VASP, 6 runs (100 atoms): 820 to 2,094 s each on 16 vCPUs (AMD EPYC, Intel Xeon).", "HSE06 levels in VASP, 4 runs (100 atoms): 137 to 233 s each on 16 vCPUs (AMD EPYC, Intel Xeon).", "r²SCAN optical spectrum in VASP, 4 runs (100 atoms): 402 to 779 s each on 16 vCPUs (AMD EPYC, Intel Xeon)."]}